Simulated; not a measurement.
{"formula": "Ca2ZnBiSb", "space_group": "Cmc2_1", "property": "Pockels effect", "method": {"name": "r²SCAN perturbation theory for χ⁽²⁾, the Raman tensors and the Born charges, and r²SCAN+rVV10 finite displacements for the vibrations at Γ, in a clamped cell at 0 K and at low optical frequency", "program": "The DFT code, with our own scripts for combining those by Veithen, Gonze and Ghosez's formula", "known_error": "The error of these figures isn't known, since our tests against measurement counted no such run."}, "notes": ["A direction in square brackets is a lattice vector's.", "The remaining notes are on the crystal's structure and ground state.", "Without spin–orbit coupling, the gap in r²SCAN+rVV10 of a compound of Pb, Bi or Po can be far wider than the real one, as it is in PbTe and Bi₂Te₃.", "With spin–orbit coupling a gap in r²SCAN+rVV10 is usually too narrow, so it needn't be nearer the real one than the gap without."], "caution": "Some of these results are doubtful; see the notes after them.", "structure": {"cell": {"a": 4.579, "b": 17.199, "c": 7.186}, "sites": [["Ca", "4a", 0, 0.0167, 0], ["Ca", "4a", 0, 0.1993, 0.2861], ["Zn", "4a", 0, 0.4101, 0.16], ["Bi", "4a", 0, 0.1705, 0.7607], ["Sb", "4a", 0, 0.4324, 0.779]], "relaxed_in": "r²SCAN+rVV10", "starting_structure": "a calculated one from the Open Quantum Materials Database"}, "values": {"largest_r_pm_per_V": null, "largest_n3r_pm_per_V": null, "largest_n3r_over_the_permittivity_along_the_field_pm_per_V": null}, "ground_state": {"method": "r²SCAN+rVV10", "program": "dft", "energy_above_hull_meV_per_atom": 0, "magnetic_order": "none"}, "notes_on_the_results": {"notes": ["This run failed a check, so its figures are only in these notes, as calculated, and aren't given as values. In r²SCAN+rVV10 the gap is only 0.30 eV, just under our limit of 0.3 eV, below which a response of third order may be far off. In r²SCAN+rVV10 the least direct gap is only 0.44 eV, under our limit of 0.7 eV, below which a response of third order depends strongly on the gap, and may not be converged.", "The electrons' response keeps r²SCAN's own gap, which is about 0.3 eV on its k-mesh, though a mesh can miss the band edges. The cell is clamped, as above its acoustic resonances, so the part that a piezoelectric strain adds is left out.", "r in pm/V, with its electrons' and its ions' parts in brackets, and x, y and z along a, b and c: r₃₃ = +12.6 (+13.4, −0.75), r₁₃ = +8.00 (+6.85, +1.15), r₅₁ = +7.33 (+7.05, +0.28), r₂₃ = +2.51 (+2.53, −0.01), r₄₂ = +1.61 (+2.57, −0.95), and symmetry gives the rest.", "The largest coefficient for any polarisation of the light and direction of the field is 13.1 pm/V, for light polarised along [101] and a field at θ = 30° from z and φ = 0° from x. The clamped permittivity along that field is 24.5.", "Of that coefficient, taken as positive, the electrons give +13.1 pm/V and the ions −0.04. The ions' largest parts come from the vibrations at 61 cm⁻¹ (+3.11 pm/V, with its kinetic energy 51% on Bi, 32% on Ca and 14% on Sb), 132 cm⁻¹ (−1.88 pm/V, with 47% on Zn and 40% on Ca) and 188 cm⁻¹ (−0.91 pm/V, with 77% on Ca and 16% on Sb).", "The electrons' refractive index n at low frequency is 3.613 for light polarised along a, 3.590 along b and 3.563 along c. A field E changes the refractive index n by −n³rE/2.", "The product n³r reaches 599 pm/V, for about the same light and field as r.", "The ratio of n³r to the clamped permittivity along the field reaches 26.1 pm/V, for light polarised at θ = 40° from z and φ = 0° from x, and a field at θ = 53° from z and φ = 0° from x. There n is 3.583, the clamped permittivity is 21.6, and r is 12.2 pm/V, of which the electrons give +12.0 pm/V and the ions +0.24. The ions' largest parts come from the vibrations at 61 cm⁻¹ (+1.91 pm/V, with its kinetic energy 51% on Bi, 32% on Ca and 14% on Sb) and 132 cm⁻¹ (−1.20 pm/V, with 47% on Zn and 40% on Ca).", "Spin–orbit coupling, which this response leaves out, closes the crystal's calculated gap, and if it closes the real one these values don't hold."]}, "run_times": {"this_property": ["r²SCAN DFPT Raman tensors and χ⁽²⁾ with their ground state (10 atoms, 36 k-points, 288-point k-mesh for the density and further k-points of its own for the field's response): 41 min on 16 vCPUs (Intel Xeon).", "r²SCAN+rVV10 finite-difference Γ-point phonons with their ground state (10 atoms, 160 k-points): 2.5 min on 16 vCPUs (AMD EPYC).", "r²SCAN DFPT permittivity and Born charges with their ground state (10 atoms, 160 k-points, further k-points of its own for the field's response): 1.8 min on 16 vCPUs (AMD EPYC).", "Together these used 12 vCPU-hours."]}}